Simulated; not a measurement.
{"formula": "SiSe2", "space_group": "Cmc2_1", "property": "Bader charges", "method": {"name": "r²SCAN+rVV10, with Bader's analysis of the density", "program": "our DFT code", "known_error": "In our tests on over 100 crystals, our DFT code's and VASP's mean charges of an element differed by 0.01 e in the median, and by about 0.3 e at most, in perchlorates, where our DFT code's match a calculation with all the electrons."}, "notes": ["A Bader charge is not an oxidation state: in a salt it's usually smaller, and in an alloy it also counts how the atoms share the space.", "Our own script averages the atoms' charges, and gives any maximum of the density on a bond between two like atoms of a non-metal or metalloid to those atoms.", "The remaining notes are on the crystal's structure and ground state.", "The gap in r²SCAN+rVV10 is typically 20 to 30% too narrow, by our tests."], "structure": {"cell": {"a": 3.558, "b": 14.283, "c": 6.019}, "sites": [["Si", "4a", 0, 0.0758, 0], ["Se", "4a", 0, 0.0744, 0.3807], ["Se", "4a", 0, 0.3329, 0.3872]], "relaxed_in": "r²SCAN+rVV10", "starting_structure": "a calculated one from the Alexandria database"}, "values": {"mean_charges_e": {"Si": 2.17, "Se": -1.08}, "mean_basin_volumes_Å3": {"Si": 8.6, "Se": 33.9}}, "ground_state": {"method": "r²SCAN+rVV10", "program": "our DFT code", "energy_above_hull_meV_per_atom": 50, "magnetic_order": "none"}, "notes_on_the_results": {"notes": ["The remaining notes are on the crystal's structure and ground state.", "The crystal's relaxation began in space group Cm with 6 atoms in the primitive cell, and ended within 0.03 Å of the higher symmetry of space group Cmc2_1.", "The crystal lies 50 meV per atom above another structure of this formula, one built by analogy with a form of SiS₂, in space group P2_1/c.", "Another structure of this formula, a measured one (COD 2107125) in space group Ibam, whose strongest bonds, judged by their lengths, form chains, lies 35 meV per atom below the crystal."]}, "run_times": {"this_property": ["Our DFT code, r²SCAN+rVV10 single point with Bader charges (6 atoms, 270 k-points): 26 s on 4 vCPUs (AMD EPYC)."]}}